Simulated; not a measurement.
{"title": "On amorphous ZrF₄, one Zr atom takes 4 hfac in exchange for the surface's halide", "sort": "ligand exchange", "process": "A model of a step in thermal atomic layer etching. Materials and reagents are varied systematically, so this pair needn't be a known or workable etch.", "surface": "amorphous ZrF₄. The reacting atom is one of the top Zr atoms, chosen for its low coordination. It starts with 6 F as neighbours, of which 1 F is terminal.", "notation": "Each energy is that of its equation's right side less the left, so it's negative where energy is released. What isn't in square brackets is a gas. hfac is hexafluoroacetylacetonate.", "series": [{"series": "On fluorides and fluorinated surfaces, a metal atom takes 4 hfac in exchange for the surface's halide", "what_changes": "the surface", "here": "amorphous ZrF₄"}, {"series": "On surfaces of ZrF₄, a metal atom takes 4 hfac in exchange for the surface's halide", "what_changes": "the face or the site", "here": "amorphous ZrF₄"}, {"series": "On amorphous ZrF₄, one Zr atom takes 4 of an anionic ligand in exchange for the surface's halide", "what_changes": "the ligand", "here": "hfac"}, {"series": "On amorphous ZrF₄, one Zr atom takes one hfac after another", "what_changes": "their number", "here": 4}, {"series": "On fluorides and fluorinated surfaces, a metal atom takes as many hfac as its valence", "what_changes": "the surface", "here": "amorphous ZrF₄"}], "method": {"slab": "The slab is the lowest of 16 melts that were quenched within about 25 ps by the learned potential PET-MAD with D3(BJ). Both its sides were relaxed in r²SCAN+rVV10 before its lowest atoms were held. For this record DFT relaxed all but the 29 held atoms of the slab's 105 (Zr₂₁F₈₄), in a periodic cell of 11.80 by 11.80 Å at 90° (1.39 nm²) that is 32.5 Å high.", "dft": "Plane-wave PAW DFT in our DFT code, with a cutoff of 570 eV (around which the plane waves fade out), the Γ point alone, Gaussian smearing of 0.02 eV and a dipole correction. Each gas is one molecule in a box, at the same cutoff. Structures were converged on r²SCAN+rVV10's own forces, to 0.03 eV/Å unless a doubt says otherwise, by our optimiser, in which a learned potential only chooses the next point. Each energy is then a single point with a search for lower electronic states, magnetic ones included. The values in HSE06-D3(BJ), rev-vdW-DF2, RPBE and ωB97M-V are such single points on r²SCAN+rVV10's structures, and not those methods' own minima or saddles. RPBE has no dispersion term, so can put a state that dispersion binds, as it does a large adsorbed molecule, far too high.", "search": "Each changed surface was searched with the potential PET-MAD-S 1.6, learned from r²SCAN without spin, with D3(BJ) added, in 480 to 624 relaxations from random starts, short hot dynamics, ligands placed anew and hops of anions. Only forms in which every ligand is whole and bonded to the reacting atom, and no other metal atom has moved by over 1.6 Å, were counted. Those counts include a deeper search, from new starts and with more moves of anions, for the surface with 3 hfac on its Zr atom and 3 F fewer, the surface with 4 hfac on its Zr atom and 4 F fewer and the surface without its Zr atom and 4 F. Molecules' shapes and spins were searched with the learned potential OrbMol-v2. DFT relaxed the lowest one or few of each, and its own lowest is given. A lower form may exist."}, "known_errors": ["This sort missed our check against the temperatures at which chlorosilanes and TiCl₄ begin to etch fluoride powders, which tests only an order. Over 17 cases, the energy of an atom's whole removal from one flat face in r²SCAN+rVV10 put 28 of 38 like pairs (74%) in the measured order, where the mark was 75% and chance gives 50%. Those cases rest on seven slabs, and no other ligand or sort of surface was tested.", "Those repeats were made without any deeper search. On halides, slabs with 1.5 to 2.1 times the atoms changed 12 cases' energies by 0.076 eV on average (2.1% of their mean size), and by at most 0.22. VASP, on the same structures and where it found the same total moments, changed 26 cases' energies by 0.035 eV on average (1.3% of their mean size), and by at most 0.18. A finer k-mesh changed 24 cases' energies by 0.007 eV on average (0.2% of their mean size), and by at most 0.08.", "With two or more ligands on the atom, one search alone can miss a far lower form. ", "Molecules and crystals passed our check of the changes between like cases, against measured or tabulated enthalpies, which include the vibrations that these energies lack. r²SCAN+rVV10's mean errors, with their shares of the enthalpies' mean size, were 0.17 eV (5%) for 19 sublimations of halides, 0.10 eV (9%) for 13 gaseous dimers and adducts, 0.31 eV (33%) for 9 gas reactions that each exchange two to four F for Cl (half of it from InF₃ alone) and 0.33 eV (35%) for 4 reactions that form gaseous acetylacetonates. In the first two groups its values mostly lie above the enthalpies. On r²SCAN+rVV10's structures the four shares were 4, 8, 50 and 52% in HSE06-D3(BJ); 11, 10, 39 and 46% in rev-vdW-DF2; 43, 42, 41 and 53% in RPBE; 4, 5, 35 and 24% in ωB97M-V.", "Energies are electronic ones, extrapolated to no smearing, with no zero-point, thermal or entropy terms and no spin–orbit coupling. They hold for this slab and coverage, and the slab's size wasn't varied for this case.", "These are differences between minima. No barrier was calculated, nor any decomposition of the ligands, and each gas is the one written molecule, though some would condense or form larger ones."], "doubts": ["An amorphous surface has many unlike sites, and this is one site of one small model.", "Some of these results are doubtful; see the notes after them."], "values": [{"quantity": "energy to take up the last ligand from its acid", "definition": "[the surface with 3 hfac on its Zr atom and 3 F fewer] + Hhfac → [the surface with 4 hfac on its Zr atom and 4 F fewer] + HF", "eV": {"HSE06-D3(BJ)": 0.9, "rev-vdW-DF2": 0.72, "RPBE": 0.79, "ωB97M-V": 1.03}}, {"quantity": "energy for the atom to leave with its ligands", "definition": "[the surface with 4 hfac on its Zr atom and 4 F fewer] → [the surface without its Zr atom and 4 F] + Zr(hfac)₄", "eV": {"r²SCAN+rVV10": 1.81, "ωB97M-V": 1.68}}, {"quantity": "energy for the atom to leave as its plain halide", "definition": "[the starting surface] → [the surface without its Zr atom and 4 F] + ZrF₄", "eV": {"r²SCAN+rVV10": 2.97, "HSE06-D3(BJ)": 2.73, "rev-vdW-DF2": 2.39, "ωB97M-V": 2.97}}, {"quantity": "energy of the whole removal from this site", "definition": "[the starting surface] + 4 Hhfac → [the surface without its Zr atom and 4 F] + Zr(hfac)₄ + 4 HF", "eV": {"r²SCAN+rVV10": 2.37, "HSE06-D3(BJ)": 2.33, "rev-vdW-DF2": 2.19, "ωB97M-V": 2.18}}], "notes": ["In the search for the surface with 3 hfac on its Zr atom and 3 F fewer, the learned potential met a form 0.63 eV below its own lowest, in which a ligand was no longer bonded to the reacting atom, and which DFT didn't calculate. That form was passed over, so the state may be metastable.", "In the search for the surface with 4 hfac on its Zr atom and 4 F fewer, the learned potential met a form 0.35 eV below its own lowest, in which a ligand was no longer bonded to the reacting atom, and which DFT didn't calculate. That form was passed over, so the state may be metastable.", "With 4 hfac, the Zr atom has moved 2.3 Å from its site, and is already partly removed."], "states": {"about": "All of these are r²SCAN+rVV10's, unless a key names another method. An atom's number is its place in the cell, and a bonded neighbour is any atom within about 1.3 times the sum of the covalent radii. A slab's gap and edges are those of the whole thin slab at its k-points, surface states and underside included, so they aren't the material's own. Where a molecule has no bound empty level, its LUMO is a state of its box. The dipole is the whole cell's, and is positive where its positive end is on top. Numbers differ from state to state. Positions are those of the reacting atom, its ligands and their bonded neighbours, or of the atoms around a vacancy, with the vacuum along +z.", "each": [{"state": "the starting surface", "formula": "Zr₂₁F₈₄", "bonded_neighbours_Å": {"Zr91": "F26 1.87, F61 2.02, F31 2.03, F56 2.04, F35 2.05, F71 2.12"}, "bonds_that_tie_it_to_the_surface_Å": {"Zr91": [2.02, 2.03, 2.04, 2.05, 2.12]}, "bader_charges_e": {"Zr91": 2.89}, "gap_eV": {"r²SCAN+rVV10": 5.57, "HSE06-D3(BJ)": 7.06}, "band_edges_from_the_vacuum_eV": {"r²SCAN+rVV10": {"highest_filled": -10.66, "lowest_empty": -5.09}, "HSE06-D3(BJ)": {"highest_filled": -11.84, "lowest_empty": -4.78}}, "dipole_e_Å": -0.31, "positions_Å": "F26 0.28 5.49 17.56; F31 -1.58 5.10 15.17; F35 2.39 5.20 15.39; F56 0.40 7.38 15.39; F61 0.55 3.36 15.47; F71 0.56 5.50 13.59; Zr91 0.37 5.36 15.69"}, {"state": "the surface with 3 hfac on its Zr atom and 3 F fewer", "formula": "Zr₂₁C₁₅H₃O₆F₉₉", "other_starts_relaxed_by_dft_lie_higher_by_eV": [0.41, 0.42, 0.42, 0.43, 0.64, 0.87], "bonded_neighbours_Å": {"Zr88": "F59 2.09, F68 2.12, F30 2.14, F34 2.19, O117 2.12, O143 2.14, O129 2.17, O103 2.32"}, "bonds_that_tie_it_to_the_surface_Å": {"Zr88": [2.09, 2.12, 2.14, 2.19]}, "ligands'_bonds_to_metal_atoms_Å": ["hfac: O103–Zr88 2.32, O115–Zr96 2.03", "hfac: O117–Zr88 2.12, O129–Zr88 2.17", "hfac: O131–Zr102 2.11, O143–Zr88 2.14"], "rise_from_its_starting_place_Å": 0.09, "bader_charges_e": {"Zr88": 2.87, "O103": -1.2, "O115": -1.23, "O117": -1.21, "O129": -1.19, "O131": -1.23, "O143": -1.23, "sum over the ligands": -1.96}, "gap_eV": {"r²SCAN+rVV10": 2.94, "HSE06-D3(BJ)": 3.78}, "dipole_e_Å": 0.97}, {"state": "the surface with 4 hfac on its Zr atom and 4 F fewer", "formula": "Zr₂₁C₂₀H₄O₈F₁₀₄", "other_starts_relaxed_by_dft_lie_higher_by_eV": [0.4, 0.41, 0.41], "bonded_neighbours_Å": {"Zr87": "O142 2.10, O102 2.12, O156 2.17, O116 2.25, O114 2.27, O130 2.33, F58 2.13, F29 2.18"}, "bonds_that_tie_it_to_the_surface_Å": {"Zr87": [2.13, 2.18]}, "ligands'_bonds_to_metal_atoms_Å": ["hfac: O102–Zr87 2.12, O114–Zr87 2.27", "hfac: O116–Zr87 2.25, O128–Zr95 2.06", "hfac: O130–Zr87 2.33, O142–Zr87 2.10", "hfac: O144–Zr101 2.05, O156–Zr87 2.17"], "rise_from_its_starting_place_Å": 1.57, "bader_charges_e": {"Zr87": 2.83, "O102": -1.22, "O114": -1.17, "O116": -1.24, "O128": -1.22, "O130": -1.19, "O142": -1.21, "O144": -1.22, "O156": -1.22, "sum over the ligands": -2.66}, "gap_eV": {"r²SCAN+rVV10": 2.85, "HSE06-D3(BJ)": 3.68}, "band_edges_from_the_vacuum_eV": {"r²SCAN+rVV10": {"highest_filled": -7.28, "lowest_empty": -4.43}, "HSE06-D3(BJ)": {"highest_filled": -7.79, "lowest_empty": -4.11}}, "dipole_e_Å": 0.61}, {"state": "Hhfac", "formula": "C₅H₂O₂F₆", "bonded_neighbours_Å": {"H1": "O14 1.01"}, "bader_charges_e": {"H1": 0.65, "O14": -1.16}}, {"state": "HF", "formula": "HF", "bonded_neighbours_Å": {"H1": "F2 0.92"}, "bader_charges_e": {"H1": 0.72, "F2": -0.72}}, {"state": "the surface without its Zr atom and 4 F", "formula": "Zr₂₀F₈₀", "other_starts_relaxed_by_dft_lie_higher_by_eV": [0.04, 0.15, 0.18, 0.2], "bonded_neighbours_Å": {"F26": "Zr81 1.88", "F67": "Zr86 2.07, Zr82 2.27", "Zr81": "F26 1.88, F5 2.03, F22 2.06, F23 2.13, F55 2.13, F24 2.14, F15 2.39", "Zr82": "8 F at 1.87 to 2.27", "Zr86": "8 F at 2.04 to 2.71", "F34": "Zr90 1.88", "Zr100": "F20 1.88, F30 1.91, F47 2.07, F39 2.08, F45 2.10, F68 2.21", "Zr91": "F40 1.86, F33 2.06, F15 2.08, F19 2.12, F18 2.14, F1 2.26, F58 2.27"}, "gap_eV": {"r²SCAN+rVV10": 5.75, "HSE06-D3(BJ)": 7.24}, "dipole_e_Å": -0.05, "positions_Å": "F26 10.08 4.78 15.34; F34 16.35 15.96 15.55; F67 12.20 6.80 13.77; Zr81 9.21 3.91 13.92; Zr82 11.97 9.03 14.14; Zr86 11.76 6.28 11.81; Zr91 7.92 8.02 14.15; Zr100 13.15 12.91 14.83"}, {"state": "Zr(hfac)₄", "formula": "ZrC₂₀H₄O₈F₂₄", "bonded_neighbours_Å": {"Zr1": "8 O at 2.16 to 2.20"}, "bader_charges_e": {"Zr1": 2.77, "O2": -1.2, "O14": -1.2, "O16": -1.21, "O28": -1.21, "O30": -1.21, "O42": -1.21, "O44": -1.2, "O56": -1.2}, "homo_lumo_gap_eV": {"r²SCAN+rVV10": 3.01, "HSE06-D3(BJ)": 3.83}, "positions_Å": "Zr1 10.55 10.51 11.14; O2 10.20 9.65 9.14; C3 10.80 8.77 8.48; C4 10.19 8.54 7.09; F5 8.91 8.17 7.21; F6 10.22 9.68 6.39; F7 10.83 7.60 6.39; C8 11.93 8.05 8.86; C9 12.52 8.25 10.10; C10 13.76 7.45 10.49; F11 14.78 8.28 10.75; F12 14.15 6.61 9.52; F13 13.52 6.73 11.59; O14 12.14 9.05 11.00; H15 12.36 7.33 8.18; O16 8.82 11.07 12.37; C17 8.01 10.42 13.07; C18 7.16 11.31 14.00; F19 6.23 10.61 14.66; F20 7.97 11.89 14.91; F21 6.55 12.27 13.31; C22 7.83 9.04 13.09; C23 8.56 8.26 12.21; C24 8.32 6.74 12.15; F25 9.45 6.09 12.44; F26 7.94 6.39 10.92; F27 7.38 6.34 13.01; O28 9.44 8.65 11.40; H29 7.09 8.60 13.73; O30 11.23 12.36 12.07; C31 11.38 12.74 13.26; C32 11.60 14.26 13.39; F33 12.67 14.62 12.69; F34 10.54 14.91 12.90; F35 11.77 14.64 14.66; C36 11.38 11.94 14.40; C37 11.26 10.56 14.26; C38 11.31 9.67 15.50; F39 11.57 10.36 16.62; F40 10.12 9.06 15.66; F41 12.24 8.72 15.36; O42 11.09 9.93 13.19; H43 11.52 12.38 15.37; O44 12.10 11.39 9.85; C45 12.07 12.26 8.95; C46 13.43 12.50 8.28; F47 13.84 11.36 7.70; F48 14.34 12.85 9.19; F49 13.38 13.45 7.34; C50 10.96 12.98 8.51; C51 9.71 12.77 9.10; C52 8.50 13.58 8.60; F53 7.55 12.75 8.16; F54 8.82 14.42 7.60; F55 7.99 14.30 9.60; O56 9.42 11.98 10.03; H57 11.06 13.70 7.72"}, {"state": "ZrF₄", "formula": "ZrF₄", "bonded_neighbours_Å": {"Zr1": "F5 1.90, F3 1.90, F2 1.90, F4 1.90"}, "bader_charges_e": {"Zr1": 2.75, "F5": -0.69}}]}, "notes_on_the_results": {"doubts": ["In the surface with 3 hfac on its Zr atom and 3 F fewer the ligands come within 2.7 Å of their periodic images, so its energy is that of a crowded layer.", "In the surface with 4 hfac on its Zr atom and 4 F fewer the ligands come within 2.3 Å of their periodic images, so its energy is that of a crowded layer."]}, "run_times": ["r²SCAN+rVV10 relaxation in our DFT code, with the learned potential PET-MAD choosing the steps, 22 runs (100 to 157 atoms): 66 to 701 s each on 16 vCPUs (AMD EPYC, Intel Xeon).", "r²SCAN+rVV10 single point in our DFT code, with a search for lower electronic states, 22 runs (100 to 157 atoms): 83 to 854 s each on 16 vCPUs (AMD EPYC, Intel Xeon).", "search for low forms with the learned potential PET-MAD and D3(BJ), 12 runs (100 to 157 atoms): 1,504 to 8,438 s each on 16 vCPUs (AMD EPYC, Intel Xeon).", "rev-vdW-DF2 single point in our DFT code, with a search for lower electronic states, 5 runs (100 to 157 atoms): 81 to 162 s each on 16 vCPUs (AMD EPYC, Intel Xeon).", "RPBE single point in our DFT code, with a search for lower electronic states, 5 runs (100 to 157 atoms): 38 to 93 s each on 16 vCPUs (AMD EPYC, Intel Xeon).", "HSE06-D3(BJ) single point in our DFT code, with a search for lower electronic states, 5 runs (100 to 157 atoms): 17 to 29 s each on one H100.", "ωB97M-V single point in our DFT code, with a search for lower electronic states, 5 runs (100 to 157 atoms): 43 to 83 s each on one H100.", "search for a molecule's low forms with the learned potential OrbMol-v2, 4 runs (2 to 57 atoms): 13 to 779 s each on 8 vCPUs (AMD EPYC, Intel Xeon).", "r²SCAN+rVV10 relaxation of a molecule in our DFT code, with the learned potential OrbMol-v2 choosing the steps, 4 runs (2 to 57 atoms): 12 to 97 s each on 16 vCPUs (AMD EPYC).", "r²SCAN+rVV10 single point of a molecule in our DFT code, with a search for lower electronic states, 2 runs (15 to 57 atoms): 29 to 114 s each on 16 vCPUs (AMD EPYC).", "rev-vdW-DF2 single point of a molecule in our DFT code, with a search for lower electronic states, 2 runs (15 to 57 atoms): 20 to 62 s each on 16 vCPUs (AMD EPYC).", "RPBE single point of a molecule in our DFT code, with a search for lower electronic states, 2 runs (15 to 57 atoms): 13 to 34 s each on 16 vCPUs (AMD EPYC).", "HSE06-D3(BJ) single point of a molecule in our DFT code, with a search for lower electronic states, 3 runs (5 to 57 atoms): 12 to 19 s each on one H200.", "ωB97M-V single point of a molecule in our DFT code, with a search for lower electronic states, 2 runs (5 to 15 atoms): 14 to 22 s each on one H200.", "r²SCAN+rVV10 single point of a molecule in our DFT code, with a search for lower electronic states, 2 runs (2 to 5 atoms): 32 to 44 s each on 8 vCPUs (AMD EPYC).", "rev-vdW-DF2 single point of a molecule in our DFT code, with a search for lower electronic states, 2 runs (2 to 5 atoms): 18 to 20 s each on 8 vCPUs (AMD EPYC).", "RPBE single point of a molecule in our DFT code, with a search for lower electronic states, 2 runs (2 to 5 atoms): 9 to 12 s each on 8 vCPUs (AMD EPYC).", "HSE06-D3(BJ) single point of a molecule in our DFT code, with a search for lower electronic states (2 atoms): 19 s on 8 vCPUs (AMD EPYC).", "ωB97M-V single point of a molecule in our DFT code, with a search for lower electronic states (2 atoms): 66 s on 8 vCPUs (AMD EPYC).", "ωB97M-V single point of a molecule in our DFT code, with a search for lower electronic states (57 atoms): 56 s on one H100."]}